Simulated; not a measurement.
{"formula": "Ca2PdGe3", "space_group": "P6/mmm", "property": "vacancy", "of": {"defect": "Pd vacancy", "charge": 0}, "method": {"name": "r²SCAN supercell, relaxed in a fixed cell", "program": "dft", "known_error": "In 25 pure metals the vacancy's energy was 0.3 eV from the measured one on average and up to 1.1 eV off; no alloy or metallic compound was checked, and of magnetic compounds only two oxides, whose O vacancies were 0.3 and 0.9 eV too high."}, "notes": ["It is in a supercell of 48 atoms that repeats every 9.5 Å.", "In the compound the chemical potential of Pd is at most its element's, and wherever it is lower, the vacancy costs less by as much."], "values": {"formation_energy_with_its_atom_put_in_its_element_eV": 1.69, "the_same_with_no_atom_moved_eV": 1.72, "element_as": "fcc Pd (space group Fm-3m, ferromagnetic in r²SCAN, unlike the real metal; the moments lower that metal by about 10 meV per Pd atom)", "change_of_net_moment_muB": 0.0}, "structure": {"cell": {"a": 8.489, "c": 4.2}, "sites": [["Ca", "1a", 0, 0, 0], ["Ca", "3f", 0.5, 0, 0], ["Pd", "2d", "1/3", "2/3", 0.5], ["Ge", "6m", 0.1665, 0.333, 0.5]], "relaxed_in": "r²SCAN", "starting_structure": "a calculated one from the Open Quantum Materials Database"}, "ground_state": {"method": "r²SCAN", "program": "dft", "energy_above_hull_meV_per_atom": 0, "magnetic_order": "none"}, "notes_on_the_results": {"notes": ["Relaxing moves the nearest atoms: 3 Ge by 0.05 Å inwards.", "A learned potential (PET-OMat) gave DFT its first guess, and found no other low minimum by pushing the atoms around this vacancy."]}, "run_times": {"this_property": ["The learned potential PET-OMat, relaxations of a supercell with a vacancy (47 atoms, 1 defect position): 55 s on 16 vCPUs (AMD EPYC).", "r²SCAN relaxation in a fixed cell, 2 runs (18 k-points, 4 steps): 67 s (48 atoms) and 72 s (47 atoms) on 16 vCPUs (Intel Xeon).", "r²SCAN single point, 4 runs (47 atoms): from 39 s (18 k-points, spin-polarised) to 3.8 min (128 k-points) on 16 vCPUs, summing to 6.8 min.", "r²SCAN single point, 2 runs (12 atoms): 25 s (72 k-points) and 74 s (512 k-points) on 4 vCPUs (Intel Xeon).", "Together these used 2.8 vCPU-hours.", "Its runs, timed or not, include those on the perfect crystal, but not any shared ones behind its element's energy."]}}